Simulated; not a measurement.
{"formula": "Ca4Pt2Au", "space_group": "R-3m", "property": "plasma frequency and Fermi velocity", "method": {"name": "r²SCAN", "program": "The DFT code and BoltzTraP2 26.3.1", "known_error": "In our tests on 28 metals, its plasma frequencies missed the measured ones by 13% in the median and were mostly too high, most of all in the magnets Fe and FeSn, at 1.7 and 2.6 times the measured."}, "notes": ["BoltzTraP2 interpolated the bands from 132 irreducible k-points. The sums over the Fermi surface are at 300 K, without spin–orbit coupling. The plasma frequency is Drude's, unscreened. All electrons are taken to have one mean free path λ, which isn't calculated. Correlations that make electrons heavier are left out."], "structure": {"cell": {"a": 4.956, "c": 24.249}, "sites": [["Ca", "6c", 0, 0, 0.1267], ["Ca", "6c", 0, 0, 0.3774], ["Pt", "6c", 0, 0, 0.2506], ["Au", "3a", 0, 0, 0]], "relaxed_in": "r²SCAN", "starting_structure": "a calculated one from the Alexandria database"}, "values": {"plasma_frequency_eV": 3.32, "rms_fermi_velocity_1e5_m_per_s": 5.23, "resistivity_times_mean_free_path_1e-16_ohm_m2": 24.1, "lowest_plasma_frequency_eV": 3.19, "highest_plasma_frequency_eV": 3.38, "resistivity_times_mean_free_path_along_best_axis_1e-16_ohm_m2": 23.0, "resistivity_times_mean_free_path_along_worst_axis_1e-16_ohm_m2": 26.8}, "ground_state": {"method": "r²SCAN", "program": "dft", "energy_above_hull_meV_per_atom": 40, "magnetic_order": "none"}, "notes_on_the_results": {"notes": ["The plasma frequency is 3.38 eV in the ab plane and 3.19 along c, with a root mean square of 3.32. On their own k-mesh, these sums have 0.38 states per eV and atom at the Fermi level.", "The resistivity times λ is 23.0 × 10⁻¹⁶ Ω m² in the ab plane and 26.8 along c, with a harmonic mean of 24.1."]}, "run_times": {"this_property": ["r²SCAN single point with band energies, 2 runs (7 atoms, 256 k-points): 16 s (bands at 58 k-points) and 23 s (bands at 132 k-points) on 4 vCPUs (AMD EPYC).", "r²SCAN single point with band energies (7 atoms, 256 k-points, bands at 320 k-points): 9 s on 16 vCPUs (AMD EPYC).", "BoltzTraP2, band interpolation and Boltzmann transport, 2 runs (7 atoms, 4 bands): 3 s (58 irreducible k-points) and 3 s (132 irreducible k-points) on 4 vCPUs (AMD EPYC).", "Together these used 5.4 vCPU-minutes."]}}